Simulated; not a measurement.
{"formula": "Er5Au2Sb", "space_group": "I4/mcm", "property": "Bader charges", "method": {"name": "r²SCAN, with Bader's analysis of the density", "program": "our DFT code", "known_error": "In our tests on ten compounds of lanthanides with 4f in the core, our DFT code's charge on the lanthanide was 0.03 to 0.08 e higher than VASP's, and no other element's differed by more."}, "notes": ["Sites are numbered by element in the order of the structure's list, and are given only where an element's atoms differ by 0.05 e or more.", "A Bader charge is not an oxidation state: in a salt it's usually smaller, and in an alloy it also counts how the atoms share the space.", "Our own script averages the atoms' charges, and gives any maximum of the density on a bond between two like atoms of a non-metal or metalloid to those atoms.", "Electrons between the atoms, as in an electride, count as an atom's unless the density has a maximum there.", "The values leave out spin–orbit coupling.", "The remaining notes are on the crystal's structure and ground state.", "Er is calculated as trivalent, with its 4f electrons held in the core, so their moment and levels are left out. Its PAW file is pslibrary's, regenerated with an added f projector that was set by agreement with VASP.", "The ground state's values with spin–orbit coupling are our DFT code's without it, plus the changes that VASP finds in r²SCAN, since our DFT code can't add it with our PAW files that hold 4f electrons in the core."], "values": {"mean_charges_e": {"Er": 1.36, "Au": -2.31, "Sb": -2.08}, "charges_of_unlike_sites_e": {"Er1": 1.52, "Er2": 1.33}, "mean_basin_volumes_Å3": {"Er": 19.1, "Au": 32.8, "Sb": 40.7}, "electrons_outside_the_atoms_per_formula_unit": null}, "structure": {"cell": {"a": 7.963, "c": 12.822}, "sites": [["Er", "4c", 0, 0, 0], ["Er", "16l", 0.1553, 0.6553, 0.1419], ["Au", "8h", 0.3624, 0.8624, 0], ["Sb", "4a", 0, 0, 0.25]], "relaxed_in": "r²SCAN", "starting_structure": "a calculated one from the Materials Project"}, "ground_state": {"method": "r²SCAN", "program": "our DFT code", "energy_above_hull_meV_per_atom": 10, "magnetic_order_without_4f_moments": "none"}, "notes_on_the_results": {"notes": ["The density has maxima away from the nuclei, whose electrons belong to no atom.", "Some maxima of the density away from the nuclei are so faint that a small change of the density could remove them, so we give no value for the electrons outside the atoms. Summed over a formula unit's atoms, the charges equal the number of those electrons, so the mean charges share that doubt.", "The remaining notes are on the crystal's structure and ground state.", "In r²SCAN the crystal came out without moments, but a metal with much Er can have a lower state with weak 5d moments, as the element has. Its formation energy, and any height above the hull, would then be slightly too high."]}, "run_times": {"this_property": ["Our DFT code, r²SCAN single point with Bader charges (16 atoms, 245 k-points): 79 s on 4 vCPUs (AMD EPYC)."]}}